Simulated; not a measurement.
{"formula": "Y4CTe3", "space_group": "Cmmm", "property": "optical response and colour of a metal", "method": {"name": "r²SCAN+rVV10", "program": "dft", "known_error": "In our tests on 21 metals, its reflectance near 633 nm missed the measured one by 4 percentage points in the median, but by 19 to 28 in copper, TiN and AuAl₂, and in an earlier test by 38 in VN."}, "notes": ["The spectrum is that of independent particles, without local fields or spin–orbit coupling. The free electrons' damping isn't calculated, but taken as 0.1 eV. The transitions between bands are smeared by 0.1 eV, and their lifetimes, which would smooth peaks and dips, are left out.", "A reflectance is a flat surface's at normal incidence, and the colour is that of its mirror reflection in daylight. They and ε are means over polarisations. The film is free-standing and has that mean ε, and the sunlight is AM1.5G. The sphere is far smaller than the wavelength, and a value for a range is a mean over photon energy. The dip is the lowest clear local minimum from 390 to 750 nm, and its place is only rough.", "The lowest plasmon is taken as the first energy at which ε₁ rises through zero with an ε₂ under 2, or under 5 if that zero is sharp. The strongest peak of energy loss can lie far higher. Over 8 eV ε₁ often grazes zero, so the plasmon can be many eV wide, and another zero could have counted. Its energy hasn't been tested against measurement."], "values": {"unscreened_plasma_energy_of_free_electrons_eV": 2.61, "least_unscreened_plasma_energy_over_polarisations_eV": 2.21, "polarisation_of_plasmon_and_onset": "along c", "lowest_plasmon_eV": 15.74, "interband_onset_eV": null, "reflectance_percent": {"450 nm": 26, "550 nm": 28, "633 nm": 33, "650 nm": 33}, "permittivity_at_633_nm": {"ε1": 6.6, "ε2": 7.6}, "dip_in_reflectance": {"wavelength_nm": 440, "reflectance_percent": 26}, "interband_ε2": {"0.5 eV": 19, "0.75 eV": 15, "1 eV": 6.7, "1.25 eV": 5.9, "1.5 eV": 6.1, "2 eV": 7.5, "3 eV": 5.1, "5 eV": 11}, "colour_CIELAB": {"L*": 61, "a*": 2, "b*": 5, "C*": 5}, "sunlight_absorbed_by_an_opaque_piece_percent": 66, "daylight_through_a_10_nm_film_percent": 51, "width_of_hyperbolic_range_eV": 0.0, "absorption_of_a_small_sphere_in_water_um2_per_um3": {"400 to 700 nm": 12, "700 to 1350 nm": 8.3}, "mean_interband_ε2_from_800_to_2500_nm": 10}, "structure": {"cell": {"a": 8.534, "b": 11.957, "c": 4.068}, "sites": [["Y", "4g", 0.3006, 0, 0], ["Y", "4j", 0, 0.2915, 0.5], ["C", "2c", 0.5, 0, 0.5], ["Te", "2d", 0, 0, 0.5], ["Te", "4e", 0.25, 0.25, 0]], "relaxed_in": "r²SCAN+rVV10", "starting_structure": "a calculated one from the Alexandria database"}, "ground_state": {"method": "r²SCAN+rVV10", "program": "dft", "energy_above_hull_meV_per_atom": 33, "magnetic_order": "none"}, "notes_on_the_results": {"notes": ["The free electrons' plasma energy is 2.61 eV (2.7 along a, 2.2 along b and 2.9 along c). The plasmon is given for light polarised along c, where the crystal conducts best. That polarisation's ε₁ first rises through zero at 1.10 eV, but with an ε₂ of 8.4 that is too damped to count as a plasmon. The lowest zero that is sharp, or has little loss, is the plasmon at 15.74 eV.", "Up to 8 eV, the mean ε₂ of the transitions between bands has local peaks of 21 at 0.6 eV, 7.5 at 2.0 eV and 11 at 4.9 eV. For light polarised along c, the ε₂ of the transitions between bands is already over 1 at 0.3 eV, the lowest energy that is looked at, so no onset is given. A clear window, in which it stays under 1 just above the plasmon, is looked for only where the plasmon lies under 5 eV.", "At 633 nm, depending on the polarisation, it reflects 33% along a, 34% along b and 32% along c, a contrast of 2 points.", "Between 0.5 and 5 eV, a small sphere of it in water absorbs with its most prominent peak at 0.95 eV, where its cross-section for each volume is 12 μm² per μm³ and ε is −1.8 + 4.8i for the polarisation that absorbs most. By 5 eV that cross-section has risen further, to 39. The sphere's plasmon needs ε₁ near −3.5 and a small ε₂.", "From 5.76 eV to 6.17 eV, ε₁ is negative for one polarisation and positive for another, and that is the widest of several such stretches. But to count as hyperbolic it has to be larger in size than ε₂ in both, and no such range is 0.05 eV wide. Within that stretch it comes nearest at 5.99 eV, where ε is −1.3 + 9.9i along a, −1.1 + 9.5i along b and 1.0 + 8.0i along c."]}, "run_times": {"this_property": ["r²SCAN+rVV10 single point with independent-particle optics (8 atoms, 300 k-points, 150-point k-mesh for the optics, 127 bands, k·p interpolation between the k-points): 68 s on 4 vCPUs (AMD EPYC)."]}}